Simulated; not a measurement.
{"step": "CC(C)O* → CCO* + C*", "face": "Mo(321)", "about": "Part of a network of reactions for the thermal atomic layer deposition of Mo on itself. The slab was cut from the crystal at rev-vdW-DF2's lattice (a = 3.149 Å), and is 8.2 Å thick, with its lowest 45% of atoms held. It has narrow (110) terraces, between close-packed steps. In rev-vdW-DF2's tests of this slab with Cl, CO and an adatom, a finer k-mesh than the energies' moved an energy of adsorption by up to 0.02 eV (0.9%), a wider cell (where the site was the same) by 0.010 eV (0.5%), and more held layers by 0.007 eV (0.4%), where the percentages are of those energies' mean size.", "method": "Plane-wave PAW DFT in our DFT code. rev-vdW-DF2 made the structures and vibrations, from starts that learned potentials proposed, and r²SCAN+rVV10, optB88-vdW and RPBE are single points on those structures. optB88-vdW is close kin to rev-vdW-DF2, so their agreement shows little, and RPBE has no dispersion, so it binds large fragments too weakly. A star marks what is adsorbed. Each fragment is alone in its cell on a clean face, where a film that grows is crowded and rough. Energies are electronic, with no zero-point energy unless they say so. The slab is Mo66, with its lowest 30 atoms held, in a cell of 1.11 nm² by 25 Å, with a dipole correction. Its k-mesh is 2×2 shifted for structures and 3×3 for energies, which are extrapolated from a Gaussian smearing of 0.2 eV. Each energy had a search for lower electronic states. rev-vdW-DF2's also tested for a magnet, and the other methods have spin only where it found one. Wavenumbers are with the slab held still, so by the reduced mass the stretch of a bond to one of its atoms is too low, by up to about half where that atom is much the lighter. Reactants and products are each at their lowest found, and apart, from runs that aren't among those timed here. Atoms count as bonded within 1.22 times the sum of their covalent radii plus 0.1 Å, and hollows of different stacking aren't told apart.", "search": "The learned potential PET-MAD began 18 scans and 40 guesses with the bonds half made, and refined the lowest, which it also tried at 24 other places. Another learned potential climbed from 32 copies of the lowest tops. DFT tried 2 of the lowest paths, and a lower one may exist. Moves between sites and conformers are taken to be faster than the step. One calculator jumped between all these structures, which is the likely cause of any warning on its trajectory's energy.", "known_errors": ["Against 15 barriers of small molecules on Ru, Rh, Ir and NiAl, derived from measurements (three are those of functionals that match molecular beams, one of them RPBE), the mean absolute error was 0.41 eV (46% of the mean size) in rev-vdW-DF2, 0.50 (55%) in r²SCAN+rVV10, 0.35 (39%) in optB88-vdW and 0.16 (18%) in RPBE. On average rev-vdW-DF2 put the 7 from the gas 0.56 eV (77%) too low, the 5 splittings on the surface 0.29 eV (31%) too low and the 3 recombinations 0.28 eV (22%) too high. In rev-vdW-DF2, 29 differences between them of over 0.2 eV (0.87 on average) were 58% off, and 86% had the right sign. So rev-vdW-DF2 missed our pass mark (0.2 eV and 25%, with differences under 50% off and 85% right in sign). RPBE met it. Trends between faces are barely tested. No measured case had a halogen, a precursor or a large ligand, or was on Mo or a silicide.", "No measured case had B, Si, P, a bare cluster or a C–C scission, and the error in an energy of formation grows with each atom.", "A random 162 steps were searched again on PET-MAD alone, about three times as hard and from another seed. In rev-vdW-DF2 its top was over 0.1 eV lower (about 14% of a typical barrier) in 24, and that much higher in 11. Only 10 of the lower ones were converged saddles that lead to the products, and those were at most 0.5 eV lower.", "As a test of the program alone, VASP made r²SCAN+rVV10 single points on the same structures for 1099 steps of smaller fragments without spin. Its barriers differed from our DFT code's by a mean 0.004 eV (0.6% of their mean size), and by at most 0.03."], "outcome": "The top is a saddle that was converged on DFT's forces, with a negative curvature along its mode. DFT relaxations from its two sides gave the structures before and after it. Those could stop at 0.05 eV/Å, so either may be a shelf and no true minimum.", "top_above_the_reactants_eV": {"rev-vdW-DF2": 1.03, "r²SCAN+rVV10": 1.06, "optB88-vdW": 1.03, "RPBE": 0.98, "range": "0.08 eV, 8% of their mean size (0.03 eV without RPBE)"}, "reaction_energy_eV": {"rev-vdW-DF2": -0.25, "r²SCAN+rVV10": -0.33, "optB88-vdW": -0.31, "RPBE": -0.34, "range": "0.09 eV, 29% of their mean size (0.08 eV without RPBE)", "signs": "agree"}, "rates": {"about": "By transition-state theory, at kT/h over the highest in free energy of the top and the two sides, with no tunnelling, diffusion or count of equivalent paths. Where two fragments meet, a constant is per site, and is to be multiplied by both coverages. The adsorbate's atoms vibrate harmonically on a rigid slab, with imaginary modes and those under 50 cm⁻¹ raised to that, which understates the entropy of what is loosely bound.", "°C": [200, 300, 400], "forward": {"rev-vdW-DF2_zero_point_change_to_the_top_eV": -0.08, "rev-vdW-DF2_prefactor_over_the_top_at_300_°C_per_s": "2.4e+13", "log10_rate_constant_per_s": {"rev-vdW-DF2": [3.2, 5.0, 6.3], "r²SCAN+rVV10": [2.8, 4.7, 6.1], "optB88-vdW": [3.2, 5.0, 6.3], "RPBE": [3.7, 5.5, 6.7], "range": [0.9, 0.8, 0.6], "range_without_RPBE": [0.4, 0.3, 0.2]}}, "backward": {"rev-vdW-DF2_zero_point_change_to_the_top_eV": -0.03, "rev-vdW-DF2_prefactor_over_the_top_at_300_°C_per_s": "8.2e+12", "log10_rate_constant_per_s": {"rev-vdW-DF2": [-0.5, 1.9, 3.6], "r²SCAN+rVV10": [-1.7, 0.9, 2.7], "optB88-vdW": [-1.1, 1.3, 3.1], "RPBE": [-0.9, 1.5, 3.3], "range": [1.2, 1.0, 0.9], "range_without_RPBE": [1.2, 1.0, 0.9]}}}, "in_rev-vdW-DF2": {"apart": {"CC(C)O*": "C to 4 Mo (×2); C to 3 Mo; O to 2 Mo", "C*": "C to 4 Mo", "CCO*": "C to 3 Mo (×2); O to 2 Mo"}, "along_the_path": {"before": {"eV_against_the_top_on_the_structures_mesh": -1.03, "parting_C1–C2_Å": 1.45, "bonded": "C to 4 Mo (×2); C to 3 Mo; O to 2 Mo"}, "top": {"eV_against_the_top_on_the_structures_mesh": 0.0, "parting_C1–C2_Å": 2.15, "bonded": "C to 4 Mo (×2); C to 3 Mo; O to 2 Mo"}, "after": {"eV_against_the_top_on_the_structures_mesh": -0.37, "parting_C1–C2_Å": 2.82, "bonded": "C to 4 Mo (×2); C to 3 Mo; O to 2 Mo"}}, "at_the_top": {"bonds_to_the_slab_Å": {"C1–Mo(s)": [2.07, 2.13, 2.17, 2.26], "C2–Mo(s)": [2.25, 2.29, 2.35], "C3–Mo(s)": [2.09, 2.26, 2.27, 2.43], "O4–Mo(s)": [2.23, 2.25]}, "own_bonds_Å": {"C2–C3": 1.38, "C2–O4": 1.33}, "bader_charge_e": -2.52, "bader_charges_e": {"C1": -1.05, "C2": 0.28, "C3": -0.7, "O4": -1.06}, "work_function_eV": {"clean": 4.45, "with_it": 4.71}, "d_band_centre_of_the_bonded_atoms_when_clean_eV": -0.2, "largest_move_of_a_slab_atom_Å": 0.44, "wavenumbers_cm-1": "232i 202 263 291 301 342 412 461 498 540 955 1357", "structure_Å": "C1 0.00 0.00 0.12; C2 0.84 -1.86 0.79; C3 2.10 -1.96 0.23; O4 0.10 -2.57 1.63; Mo(s) 0.76 -1.37 -1.51; Mo(s) -1.30 0.61 -1.45; Mo(s) 1.55 1.12 -0.66; Mo(s) -1.35 -1.70 0.15; Mo(s) 0.75 -3.97 0.01; Mo(s) 2.79 -3.26 -1.48; Mo(s) 3.57 -0.77 -0.66"}}, "run_times": ["a search for a fragment's poses with the learned potential PET-MAD (70 atoms): 272 s on 16 vCPUs (Intel Xeon).", "a search for a step's saddles with the learned potential PET-MAD (70 atoms): 535 s on 16 vCPUs (AMD EPYC).", "rev-vdW-DF2 search for a saddle and its ends in our DFT code, with the learned potential PET-MAD choosing the steps (70 atoms): 2,377 s on 16 vCPUs (Intel Xeon).", "rev-vdW-DF2 relaxation of a slab in our DFT code (66 atoms): 29 s on 16 vCPUs (AMD EPYC).", "rev-vdW-DF2 single point on a slab in our DFT code, with a search for lower electronic states, 3 runs (66 to 70 atoms): 16 to 404 s each on 16 vCPUs (AMD EPYC).", "r²SCAN+rVV10 single point on a slab in our DFT code, with a search for lower electronic states, 2 runs (66 to 70 atoms): 117 to 535 s each on 16 vCPUs (AMD EPYC, Intel Xeon).", "optB88-vdW single point on a slab in our DFT code, with a search for lower electronic states, 2 runs (66 to 70 atoms): 36 to 171 s each on 16 vCPUs (AMD EPYC, Intel Xeon).", "RPBE single point on a slab in our DFT code, with a search for lower electronic states, 2 runs (66 to 70 atoms): 34 to 74 s each on 16 vCPUs (AMD EPYC).", "searches for saddles and their ends with a learned potential, and not DFT (70 atoms): 18 s on one shared H100.", "rev-vdW-DF2 force constants of an adsorbate by finite differences in our DFT code (70 atoms): 1,156 s on 16 vCPUs (Intel Xeon)."]}